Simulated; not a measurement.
{"formula": "Zr4NiSi4", "space_group": "C2/m", "property": "band gap", "method": {"name": "HSE06, without phonons or spin–orbit coupling", "program": "dft", "known_error": "In our tests HSE06 closed several narrow gaps, of up to 0.3 eV, and an optical one of 0.75 eV. A zero can also be false where the real crystal has a lower symmetry."}, "values": {"band_gap_eV": 0.0}, "structure": {"cell": {"a": 9.854, "b": 3.734, "c": 8.625, "beta": 108.74}, "sites": [["Zr", "4i", 0.1101, 0, 0.3801], ["Zr", "4i", 0.2433, 0, 0.8447], ["Ni", "2a", 0, 0, 0], ["Si", "4i", 0.3898, 0, 0.3847], ["Si", "4i", 0.4674, 0, 0.1418]], "relaxed_in": "r²SCAN", "starting_structure": "a calculated one from the Open Quantum Materials Database"}, "ground_state": {"method": "r²SCAN", "program": "dft", "energy_above_hull_meV_per_atom": 7, "band_gap_eV": 0.0, "magnetic_order": "none"}, "run_times": {"this_property": ["HSE06 single point with band energies (9 atoms, 98 k-points, bands at 12 k-points): 3.0 min on 16 vCPUs (AMD EPYC)."]}}